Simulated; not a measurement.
{"formula": "KCeSe2", "space_group": "R-3m", "property": "electric field gradients and quadrupole couplings", "method": {"name": "r²SCAN+rVV10", "program": "dft", "known_error": "In our tests on 74 crystals, none a known magnet or with a U, 83 quadrupole couplings lay typically 10% from the measured ones, but small ones can be far off, and in four salts with nearly degenerate d orbitals Fe's Mössbauer splittings were mostly 1.6 to 3 times too large."}, "notes": ["The gradients are for atoms at rest. Vzz is the tensor's principal value of largest size. A coupling is the size of eQVzz/h, for the isotope's tabulated quadrupole moment Q (Stone, IAEA, INDC(NDS)-0833, 2021).", "Spin–orbit coupling is left out, which can move the gradients at and beside Ce. In our tests it moved some heavy elements' by next to nothing, and Bi's in Bi₂Se₃ by over half.", "The gradients are those of the magnetic state, whose order, uneven filling of the orbitals or slight distortion can give a site a gradient or an asymmetry that the structure's symmetry forbids. Where it makes a site's atoms differ, the largest is given. An NQR line leaves out the hyperfine field of that order, which would split it.", "The remaining notes are on the crystal's structure and ground state.", "r²SCAN leaves the 4f electron of trivalent Ce at the Fermi level, which can make an insulator a metal. A partly filled 4f shell has several states in r²SCAN, and a calculation can end in one that is up to 0.1 eV per atom above the lowest.", "r²SCAN+rVV10 can choose the wrong magnetic order, or give one to a crystal that really has none."], "caution": "The crystal's structure or ground state is in some doubt; see the notes after the results.", "structure": {"cell": {"a": 4.367, "c": 22.611}, "sites": [["K", "3a", 0, 0, 0], ["Ce", "3b", 0, 0, 0.5], ["Se", "6c", 0, 0, 0.2379]], "relaxed_in": "r²SCAN+rVV10", "starting_structure": "a calculated one from the Alexandria database"}, "values": {"sites": {"K": {"Vzz_1e21_V_per_m2": -1.0, "asymmetry": 0.0, "Vzz_axis": "along c", "isotope": "39K", "quadrupole_coupling_size_MHz": 1.46, "highest_NQR_line_MHz": 0.731}, "Ce": {"Vzz_1e21_V_per_m2": null}, "Se": {"Vzz_1e21_V_per_m2": 0.5, "asymmetry": 0.0}}}, "ground_state": {"method": "r²SCAN+rVV10", "program": "dft", "energy_above_hull_meV_per_atom": 0, "magnetic_order": "ferromagnetic", "kind_of_order_is_decided_in_this_method": false}, "notes_on_the_results": {"notes": ["In 10²¹ V/m², Vzz comes out as +3.22 (asymmetry 0.00) at Ce. That isn't given as a value, since the f shell may be partly filled, and this calculation can't be relied on for which of its orbitals are filled.", "The remaining notes are on the crystal's structure and ground state.", "The magnetic order is undecided, since the lowest states are too close to rank with confidence.", "Beside the open 4f shell of trivalent Ce, the gap in r²SCAN+rVV10 usually opens at the 4f levels, and one of this size was typically a third of HSE06's in our tests."]}, "run_times": {"this_property": ["r²SCAN+rVV10 single point with electric field gradients (4 atoms, 392 k-points, spin-polarised): 47 s on 4 vCPUs (Intel Xeon)."]}}